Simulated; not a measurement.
{"series": "Guests put into the same voids of amorphous Ni₅₀Ta₅₀, in which only the guest changes", "guest": "Sn", "host": "amorphous Ni₅₀Ta₅₀", "what": "One extra Sn atom, put in turn into each cell's roomiest void and the roomiest that lies 4.5 Å or more from that, and the lowest way that was found out of the place in which it comes to rest. That can be the site of a host atom, which it has pushed away. These are single hops, often uphill or with neighbours moving too, and not a path across the film.", "method": "Plane-wave PAW DFT in our DFT code, in neutral cells at the host's own lattice, with a Gaussian smearing of 0.1 eV and no vibrational terms. r²SCAN relaxed the atoms to about 0.025 eV/Å, and ran climbing-image elastic bands to 0.06, at the one k-point (¼, ¼, ¼) and without the program's default test that a top has only one unstable direction. Its energies are single points with a search for lower electronic states, on a shifted 2×2×2 mesh, with a smooth cutoff centred on 510 eV, and are extrapolated to no smearing. PBEsol and RPBE have the same structures, scaled to the host's volume in that functional, with no relaxation or search of their own, so a very low barrier can come out negative. They start from r²SCAN's state, or for a foreign guest from V to Ni afresh, with a moment on it.", "search": "The learned potential PET-MAD-S 1.6 let the guest fall, up to six times, to any lower state that it found within 2 Å or behind a barrier under 0.3 eV. It then pulled it in up to 16 directions until it rested in a well 2 Å or more away, and relaxed up to six of those paths. r²SCAN ran up to four of the lowest. From r²SCAN's start, another learned potential then made bands to up to 32 points around the guest, and r²SCAN ran up to three of the lowest. Where r²SCAN met a lower start, both searches proposed again from there, for up to six rounds in all. r²SCAN's lowest band from the last start that moves the guest 1.8 Å or more is given, with any that ends in a well preferred.", "definitions": "The solution energy is the cell's with the guest, less the host's and that of an atom of the guest's element. Where the host relaxed to a lower state once the guest was taken out, that state is the reference (host_settled_by_eV). The barrier is the path's top over its start, and the top over the element is the sum of those two. Any settling of the glass along the path counts in its top and end. An element's reference is its crystal, relaxed in each functional: white (β) Sn. A rate is (kT/h) exp(−barrier/kT), with that prefactor assumed, for a guest that is already at the start. It ignores the hop back, and so is no rate of diffusion. Neighbours lie within 0.45 Å of the sum of the two covalent radii. Charges and volumes are Bader's, and are null where the program warned of unstable basins at or beside the guest, and for Be, whose charges proved erratic. Moments are Hirshfeld's, and in a host that is otherwise no magnet a small one on the cell alone may be an artefact. atoms_near lists those within 3.6 Å of the guest, by their x, y and z from it in Å. band is at the one k-point, and gives each image's distance of the guest from its start in Å, and its energy in eV. Of the other bands, an unfinished one was usually stopped as too high, so its top is no saddle, and one to no well ends under 0.05 eV below its top. band's_warnings are the program's own codes. estimated_change_at_a_relaxed_volume_eV comes from the pressures and the bulk modulus, and isn't included in any value.", "lab_check": "This missed its check. In 16 scored cases in glasses of metals alone, the main method's mean barrier was on average 48% from the measured activation energy of diffusion (Hahn et al., 1987; Dörner and Mehrer, 1991; Sharma et al., 1994; Faupel et al., 2003; Rigoni et al., 2024), and too low in all, where our mark was 20%. So these single hops' barriers and rates shouldn't be taken for those of long-range diffusion. Changes between guests in one glass were off by a mean of 0.18 eV, or 65% of their measured size, and 8 of the 8 over 0.3 eV had the right sign. Ag's mean barrier in CuZr was 32% over a doubtful measurement that we had set aside beforehand. No solution energy was checked.", "known_errors": "Sites differ, so in nitrides and carbides a case's mean solution energy has a standard error of about 0.24 eV (34% of its typical size), and its mean barrier one of 0.23 eV (18%). In other hosts those are 0.16 eV (26%) and 0.18 eV (16%). A missed path leaves a barrier too high, and a missed site leaves a solution energy too high and usually its barrier too low. A settling of the glass that no run exposed counts as binding, and leaves a solution energy too low. The later rounds of the search lowered the first round's top by over 0.1 eV in 161 of 791 voids. In 5% of hops the motion across the top is chiefly the host's, so the barrier of the guest's own step may differ. In 15 cases, a search twice as hard from another seed moved 90 solution energies by a mean of 0.24 eV (31% of their mean size): 22 down and 14 up by over 0.1 eV, and at worst by 2.0. It moved 88 barriers by a mean of 0.29 eV (22% of their mean size): 22 down and 24 up by over 0.1 eV, and at worst by 2.5. It moved those 15 cases' mean barriers by a mean of 0.16 eV (12% of their mean size). Going from the one k-point to the mesh moved 1309 barriers of voids and vacancies by a mean of 0.05 eV (5% of their mean size), and a 3×3×3 mesh then moved 16 voids' barriers by a mean of 0.02 eV (1% of their mean size). VASP's r²SCAN, on the same structures, differed from 23 barriers by a mean of 0.005 eV (0.5% of their mean size). The test of a top's order left 13 voids' barriers unchanged, 12 of them in metallic glasses. Three more, in trial cells of nitrides, gave no comparison, as the repeat found a lower start. No larger cell was tried.", "the_host": {"cells": "3 periodic cells with no surface, chosen from four or five for a low energy and no strong Bragg peak, though so small a cell can be partly ordered or demixed. Learned potentials quenched them from the melt (NEP89, under 1 GPa, at about 2 and 8 K/ps). The learned PET-MAD-S 1.6 annealed each briefly and kept whichever of 450 or more local disturbances, swaps of unlike atoms among them, lowered it, and r²SCAN relaxed it to about zero stress. Such a glass can still settle further, and a deposited film can be more porous, less pure or crystalline.", "atoms_in_a_cell": {"Ni": 50, "Ta": 50}, "in_r²SCAN_without_spin": {"density_g_cm3": 13.91, "one_cell's_rough_bulk_modulus_GPa": 230, "states_at_the_Fermi_level_per_eV_and_atom": 0.83, "mean_Bader_charges_e": {"Ni": -0.81, "Ta": 0.81}}}, "over_the_voids": {"solution_energy_eV": {"count": 6, "mean": {"r²SCAN": 0.76, "PBEsol": 0.73, "RPBE": 0.84}, "r²SCAN's_range": [-0.13, 2.17], "r²SCAN's_standard_error": 0.36, "methods'_agreement_beyond_0.05_eV": {"on_each_member's_sign": {"agree": 6, "disagree": 0}, "on_each_pair's_order": {"agree": 14, "disagree": 0, "too_close_to_tell": 1}}}, "barrier_eV": {"count": 6, "mean": {"r²SCAN": 1.68, "PBEsol": 1.69, "RPBE": 1.54}, "r²SCAN's_range": [0.58, 2.58], "r²SCAN's_standard_error": 0.31, "methods'_agreement_beyond_0.05_eV": {"on_each_member's_sign": {"agree": 6, "disagree": 0}, "on_each_pair's_order": {"agree": 14, "disagree": 1}}}, "top_over_the_element_eV": {"count": 6, "mean": {"r²SCAN": 2.44, "PBEsol": 2.41, "RPBE": 2.38}, "r²SCAN's_range": [1.43, 3.59], "r²SCAN's_standard_error": 0.31, "methods'_agreement_beyond_0.05_eV": {"on_each_member's_sign": {"agree": 6, "disagree": 0}, "on_each_pair's_order": {"agree": 13, "disagree": 0, "too_close_to_tell": 2}}}}, "voids": [{"cell": 1, "took_the_site_of_a_host_atom": "Ni", "doubts": ["Some of these results are doubtful; see the notes after them."], "solution_energy_eV": {"r²SCAN": 0.24, "PBEsol": 0.25, "RPBE": 0.42}, "barrier_eV": {"r²SCAN": 2.58, "PBEsol": 2.54, "RPBE": 2.42}, "top_over_the_element_eV": {"r²SCAN": 2.82, "PBEsol": 2.79, "RPBE": 2.84}, "end_over_start_eV": {"r²SCAN": 2.56, "PBEsol": 2.56, "RPBE": 2.42}, "log10_of_the_hop's_rate_per_s": {"100 °C": {"r²SCAN": -22.0, "PBEsol": -21.4, "RPBE": -19.8, "spread": 2.2}, "400 °C": {"r²SCAN": -6.2, "PBEsol": -5.9, "RPBE": -5.0, "spread": 1.2}}, "in_r²SCAN": {"start's_distance_from_the_void_Å": 1.7, "at_the_start": {"neighbours": {"Ni": {"count": 3, "shortest_Å": 2.6, "mean_Å": 2.69}, "Ta": {"count": 9, "shortest_Å": 2.75, "mean_Å": 2.94}}, "charge_e": -0.46, "volume_Å³": 19.3, "moment_μB": 0.0, "atoms_near": "Ni -1.57 -1.71 -1.17; Ni 2.26 -1.07 -1.00; Ta 0.82 2.25 1.36; Ta 1.55 -1.12 2.02; Ni -1.31 2.47 0.06; Ta 0.38 -0.56 -2.75; Ta -2.47 0.71 -1.29; Ta -1.52 -1.83 1.69; Ta 0.44 2.23 -1.92; Ta 0.54 -2.86 -0.64; Ta -2.43 0.78 1.78; Ta 3.10 1.00 0.33; Ta -0.11 0.42 3.53"}, "host_atoms_displaced_over_1_Å_at_the_start": {"Ni": 1}, "rise_in_the_cell's_pressure_on_insertion_GPa": 3.08, "estimated_change_at_a_relaxed_volume_eV": {"solution_energy": -0.19, "barrier": -0.18}, "at_the_top": {"neighbours": {"Ni": {"count": 4, "shortest_Å": 2.33, "mean_Å": 2.62}, "Ta": {"count": 5, "shortest_Å": 2.67, "mean_Å": 2.8}}, "charge_e": -0.26, "volume_Å³": 19.8, "moment_μB": 0.0, "atoms_near": "Ni -1.90 -0.06 -1.35; Ni 2.03 0.73 -1.18; Ni 0.55 -1.81 1.88; Ta 1.31 0.93 2.13; Ta -1.88 0.09 1.95; Ta 0.56 -1.91 -1.95; Ta 0.03 1.23 -2.65; Ta 2.68 -0.91 0.74; Ni -0.80 -2.92 0.16"}, "moving_most_across_the_top": "the guest", "at_the_end": {"neighbours": {"Ni": {"count": 4, "shortest_Å": 2.37, "mean_Å": 2.55}, "Ta": {"count": 5, "shortest_Å": 2.71, "mean_Å": 2.82}}, "charge_e": -0.26, "volume_Å³": 19.5, "moment_μB": 0.0}, "jump_Å": 2.35, "neighbours_left_behind": 6, "other_atoms_that_moved_over_1_Å": ["Ta 1.8", "Ni 1.3"], "band": [[0.0, 0.0], [0.1, 0.07], [0.2, 0.33], [0.4, 0.71], [0.7, 1.31], [1.4, 2.21], [1.9, 2.48], [2.1, 2.43], [2.4, 2.4]], "other_bands'_tops_eV": ["3.37", "2.72 (unfinished)", "3.06 (unfinished)", "4.78 (unfinished)"], "moved_with_spin": false, "rise_in_the_cell's_pressure_from_start_to_top_GPa": 1.26}, "notes_on_the_results": {"doubts": ["The end lies under 0.05 eV below the top, on the band or in the single points, so the guest may fall straight back."]}}, {"cell": 1, "solution_energy_eV": {"r²SCAN": 1.5, "PBEsol": 1.43, "RPBE": 1.54}, "barrier_eV": {"r²SCAN": 0.58, "PBEsol": 0.52, "RPBE": 0.48}, "top_over_the_element_eV": {"r²SCAN": 2.08, "PBEsol": 1.95, "RPBE": 2.02}, "end_over_start_eV": {"r²SCAN": 0.42, "PBEsol": 0.4, "RPBE": 0.34}, "log10_of_the_hop's_rate_per_s": {"100 °C": {"r²SCAN": 5.1, "PBEsol": 5.9, "RPBE": 6.4, "spread": 1.3}, "400 °C": {"r²SCAN": 8.8, "PBEsol": 9.2, "RPBE": 9.6, "spread": 0.8}}, "in_r²SCAN": {"start's_distance_from_the_void_Å": 1.0, "at_the_start": {"neighbours": {"Ni": {"count": 4, "shortest_Å": 2.44, "mean_Å": 2.6}, "Ta": {"count": 7, "shortest_Å": 2.68, "mean_Å": 2.93}}, "charge_e": -0.37, "volume_Å³": 18.5, "moment_μB": 0.0, "atoms_near": "Ni 0.05 -0.37 -2.41; Ni -2.38 0.23 0.63; Ni 0.21 -2.43 -0.93; Ta 1.02 -1.70 1.81; Ta -0.83 2.05 -1.60; Ta 1.38 2.40 0.51; Ta -0.72 1.13 2.56; Ni 2.40 0.26 1.60; Ta 2.43 -1.17 -1.06; Ta -2.31 -2.03 -0.09; Ni -2.45 -0.14 -1.92; Ni -1.63 2.67 0.86; Ta 2.27 1.36 -2.18"}, "host_atoms_displaced_over_1_Å_at_the_start": {"Ni": 2}, "rise_in_the_cell's_pressure_on_insertion_GPa": 3.21, "estimated_change_at_a_relaxed_volume_eV": {"solution_energy": -0.2, "barrier": -0.03}, "at_the_top": {"neighbours": {"Ni": {"count": 3, "shortest_Å": 2.38, "mean_Å": 2.49}, "Ta": {"count": 8, "shortest_Å": 2.74, "mean_Å": 3.08}}, "charge_e": -0.2, "volume_Å³": 19.6, "moment_μB": 0.0}, "moving_most_across_the_top": "the guest", "at_the_end": {"neighbours": {"Ni": {"count": 5, "shortest_Å": 2.46, "mean_Å": 2.68}, "Ta": {"count": 6, "shortest_Å": 2.77, "mean_Å": 2.92}}, "charge_e": -0.25, "volume_Å³": 19.2, "moment_μB": 0.0}, "jump_Å": 2.51, "neighbours_left_behind": 6, "other_atoms_that_moved_over_1_Å": ["Ni 2.4", "Ta 1.8", "Ni 1.3", "Ni 1.2", "Ni 1.0"], "band": [[0.0, 0.0], [0.2, 0.03], [0.5, 0.3], [0.9, 0.07], [1.1, 0.21], [1.1, 0.39], [1.4, 0.51], [1.9, 0.65], [2.2, 0.53], [2.5, 0.46], [2.5, 0.41]], "other_bands'_tops_eV": ["1.50 (to no well)", "1.25 (unfinished)", "1.27 (unfinished)"], "moved_with_spin": false, "rise_in_the_cell's_pressure_from_start_to_top_GPa": 0.23}}, {"cell": 2, "took_the_site_of_a_host_atom": "Ta", "solution_energy_eV": {"r²SCAN": 0.52, "PBEsol": 0.46, "RPBE": 0.63}, "barrier_eV": {"r²SCAN": 2.13, "PBEsol": 2.33, "RPBE": 2.07}, "top_over_the_element_eV": {"r²SCAN": 2.65, "PBEsol": 2.79, "RPBE": 2.7}, "end_over_start_eV": {"r²SCAN": 0.84, "PBEsol": 0.91, "RPBE": 0.73}, "log10_of_the_hop's_rate_per_s": {"100 °C": {"r²SCAN": -15.8, "PBEsol": -18.6, "RPBE": -15.1, "spread": 3.5}, "400 °C": {"r²SCAN": -2.8, "PBEsol": -4.3, "RPBE": -2.4, "spread": 1.9}}, "in_r²SCAN": {"start's_distance_from_the_void_Å": 1.6, "at_the_start": {"neighbours": {"Ni": {"count": 4, "shortest_Å": 2.61, "mean_Å": 2.82}, "Ta": {"count": 8, "shortest_Å": 2.76, "mean_Å": 2.97}}, "charge_e": -0.41, "volume_Å³": 20.1, "moment_μB": 0.0, "atoms_near": "Ni -0.29 2.47 -0.77; Ta -1.49 -1.84 1.42; Ta 1.83 0.97 -1.86; Ni 2.45 -1.14 -0.75; Ni 1.27 -2.05 1.58; Ta 2.53 0.26 1.38; Ta -2.83 0.61 0.02; Ta -1.53 -1.53 -2.05; Ni 1.55 2.46 0.65; Ta -1.24 0.86 2.63; Ta 0.62 -2.93 -0.76; Ni 1.06 -1.36 -2.72; Ta -1.94 1.34 -2.35"}, "host_atoms_displaced_over_1_Å_at_the_start": {"Ni": 2, "Ta": 2}, "rise_in_the_cell's_pressure_on_insertion_GPa": 3.21, "estimated_change_at_a_relaxed_volume_eV": {"solution_energy": -0.2, "barrier": -0.22}, "at_the_top": {"neighbours": {"Ni": {"count": 7, "shortest_Å": 2.49, "mean_Å": 2.61}, "Ta": {"count": 6, "shortest_Å": 2.84, "mean_Å": 3.2}}, "charge_e": 0.18, "volume_Å³": 17.9, "moment_μB": 0.0, "atoms_near": "Ni -1.12 -0.61 -2.13; Ni -1.58 1.52 1.23; Ni 0.70 -2.02 1.33; Ni 0.78 2.45 0.19; Ni 0.12 -2.41 -0.97; Ni 0.05 1.57 -2.23; Ta 2.44 0.07 1.44; Ni 0.30 1.42 2.48; Ta -2.88 0.20 -0.53; Ta 2.36 1.24 -1.36; Ta -2.31 -2.59 -0.28; Ta 1.37 -1.18 -2.97; Ta -1.71 2.92 -0.82"}, "moving_most_across_the_top": "Ni, 2.5 Å from the guest", "at_the_end": {"neighbours": {"Ni": {"count": 7, "shortest_Å": 2.45, "mean_Å": 2.62}, "Ta": {"count": 5, "shortest_Å": 2.71, "mean_Å": 2.99}}, "charge_e": -0.06, "volume_Å³": 17.4, "moment_μB": 0.0}, "jump_Å": 2.77, "neighbours_left_behind": 7, "other_atoms_that_moved_over_1_Å": ["Ni 2.6", "Ta 1.7", "Ni 1.3", "Ni 1.2", "Ta 1.1"], "band": [[0.0, 0.0], [0.3, 0.09], [0.5, 0.52], [0.6, 0.75], [0.7, 1.71], [0.9, 1.67], [2.0, 2.04], [2.4, 2.1], [2.5, 1.68], [2.6, 1.06], [2.8, 0.83]], "other_bands'_tops_eV": ["2.82 (unfinished)", "3.31 (unfinished)", "3.43 (unfinished)", "5.03 (unfinished)"], "moved_with_spin": false, "rise_in_the_cell's_pressure_from_start_to_top_GPa": 1.45}}, {"cell": 2, "took_the_site_of_a_host_atom": "Ni", "solution_energy_eV": {"r²SCAN": 0.25, "PBEsol": 0.26, "RPBE": 0.47}, "barrier_eV": {"r²SCAN": 1.18, "PBEsol": 1.19, "RPBE": 1.1}, "top_over_the_element_eV": {"r²SCAN": 1.43, "PBEsol": 1.46, "RPBE": 1.57}, "end_over_start_eV": {"r²SCAN": 0.36, "PBEsol": 0.4, "RPBE": 0.3}, "log10_of_the_hop's_rate_per_s": {"100 °C": {"r²SCAN": -3.0, "PBEsol": -3.2, "RPBE": -1.9, "spread": 1.3}, "400 °C": {"r²SCAN": 4.3, "PBEsol": 4.2, "RPBE": 4.9, "spread": 0.7}}, "in_r²SCAN": {"start's_distance_from_the_void_Å": 1.9, "at_the_start": {"neighbours": {"Ni": {"count": 4, "shortest_Å": 2.39, "mean_Å": 2.57}, "Ta": {"count": 9, "shortest_Å": 2.88, "mean_Å": 3.09}}, "charge_e": -0.34, "volume_Å³": 19.4, "moment_μB": 0.0, "atoms_near": "Ni -1.40 1.16 -1.56; Ni 1.50 -0.52 1.94; Ni 0.98 1.87 1.56; Ni -0.48 2.71 -0.20; Ta -0.99 0.54 2.65; Ta 2.85 -0.53 -0.21; Ta 0.83 -2.56 -1.09; Ta 1.01 0.77 -2.66; Ta -2.71 -1.04 0.81; Ta -0.49 -2.30 1.88; Ta -1.41 -1.30 -2.44; Ta -3.00 1.79 0.28; Ta 2.01 2.83 -0.65"}, "host_atoms_displaced_over_1_Å_at_the_start": {"Ni": 1, "Ta": 1}, "rise_in_the_cell's_pressure_on_insertion_GPa": 3.16, "estimated_change_at_a_relaxed_volume_eV": {"solution_energy": -0.19, "barrier": -0.06}, "at_the_top": {"neighbours": {"Ni": {"count": 3, "shortest_Å": 2.48, "mean_Å": 2.51}, "Ta": {"count": 8, "shortest_Å": 2.86, "mean_Å": 3.02}}, "charge_e": -0.33, "volume_Å³": 19.8, "moment_μB": 0.0, "atoms_near": "Ni -0.45 2.29 -0.82; Ni 0.48 2.05 1.38; Ni 1.41 -0.61 2.02; Ta 1.10 -2.47 -0.94; Ta -1.14 -1.29 -2.30; Ta -2.53 -1.06 1.01; Ta 1.24 0.84 -2.55; Ta -0.82 0.57 2.83; Ta -0.37 -2.33 2.05; Ta -2.60 1.79 0.47; Ni 2.55 1.26 1.46; Ta 3.15 -0.56 -0.08; Ni -3.02 0.41 -1.62"}, "moving_most_across_the_top": "Ni, 2.5 Å from the guest", "at_the_end": {"neighbours": {"Ni": {"count": 5, "shortest_Å": 2.34, "mean_Å": 2.44}, "Ta": {"count": 5, "shortest_Å": 2.76, "mean_Å": 2.92}}, "charge_e": -0.18, "volume_Å³": 17.3, "moment_μB": 0.0}, "jump_Å": 2.11, "neighbours_left_behind": 7, "other_atoms_that_moved_over_1_Å": ["Ni 2.9", "Ni 2.6", "Ni 2.5", "Ni 2.4"], "band": [[0.0, 0.0], [0.1, 0.1], [0.2, 0.6], [0.3, 1.17], [0.4, 0.77], [0.6, 0.52], [1.1, 0.59], [1.6, 0.49], [1.8, 0.58], [1.9, 0.63], [2.1, 0.43]], "other_bands'_tops_eV": ["2.05 (unfinished)", "2.07 (unfinished)", "4.17 (unfinished)"], "moved_with_spin": false, "rise_in_the_cell's_pressure_from_start_to_top_GPa": 0.46}}, {"cell": 3, "took_the_site_of_a_host_atom": "Ni", "solution_energy_eV": {"r²SCAN": -0.13, "PBEsol": -0.28, "RPBE": -0.13}, "barrier_eV": {"r²SCAN": 2.22, "PBEsol": 2.23, "RPBE": 2.01}, "top_over_the_element_eV": {"r²SCAN": 2.09, "PBEsol": 1.95, "RPBE": 1.88}, "end_over_start_eV": {"r²SCAN": 0.99, "PBEsol": 0.94, "RPBE": 0.9}, "log10_of_the_hop's_rate_per_s": {"100 °C": {"r²SCAN": -17.0, "PBEsol": -17.2, "RPBE": -14.3, "spread": 2.9}, "400 °C": {"r²SCAN": -3.4, "PBEsol": -3.5, "RPBE": -1.9, "spread": 1.6}}, "in_r²SCAN": {"start's_distance_from_the_void_Å": 3.4, "at_the_start": {"neighbours": {"Ni": {"count": 5, "shortest_Å": 2.44, "mean_Å": 2.56}, "Ta": {"count": 7, "shortest_Å": 2.82, "mean_Å": 3.09}}, "charge_e": -0.03, "volume_Å³": 18.4, "moment_μB": 0.0, "atoms_near": "Ni -0.25 -1.21 2.11; Ni -1.24 2.09 -0.38; Ni -0.30 -2.50 -0.12; Ni 1.43 2.09 -0.80; Ni 1.79 0.25 2.03; Ta 1.46 -1.54 -1.85; Ta -0.28 1.14 -2.75; Ta 0.44 2.50 1.66; Ta -2.69 0.53 1.51; Ta 3.13 0.20 -0.22; Ta -2.94 0.30 -1.30; Ta 2.13 -2.26 1.12; Ni 2.28 0.75 -2.67"}, "host_atoms_displaced_over_1_Å_at_the_start": {"Ni": 5, "Ta": 2}, "rise_in_the_cell's_pressure_on_insertion_GPa": 3.25, "estimated_change_at_a_relaxed_volume_eV": {"solution_energy": -0.21, "barrier": -0.13}, "at_the_top": {"neighbours": {"Ni": {"count": 3, "shortest_Å": 2.41, "mean_Å": 2.49}, "Ta": {"count": 7, "shortest_Å": 2.68, "mean_Å": 3.03}}, "charge_e": -0.23, "volume_Å³": 19.9, "moment_μB": 0.0, "atoms_near": "Ni -0.13 1.85 1.55; Ni -2.18 -1.02 -0.75; Ni 0.53 -0.19 2.48; Ta 2.13 -0.15 -1.62; Ta -0.74 -0.46 -2.74; Ta -1.89 -1.05 1.94; Ta -0.24 -2.90 -0.97; Ta -2.46 1.65 -0.89; Ta 2.73 -0.94 1.40; Ta 0.23 2.48 -2.31; Ni 2.22 -2.60 -0.39; Ni -0.66 3.42 -0.05; Ta 0.45 -2.89 2.08"}, "moving_most_across_the_top": "Ni, 2.4 Å from the guest", "at_the_end": {"neighbours": {"Ni": {"count": 4, "shortest_Å": 2.45, "mean_Å": 2.55}, "Ta": {"count": 7, "shortest_Å": 2.75, "mean_Å": 2.98}}, "charge_e": -0.33, "volume_Å³": 18.8, "moment_μB": 0.0}, "jump_Å": 2.11, "neighbours_left_behind": 7, "other_atoms_that_moved_over_1_Å": ["Ni 2.7", "Ni 2.6"], "band": [[0.0, 0.0], [0.8, 0.75], [1.1, 1.89], [1.1, 1.8], [1.5, 2.23], [1.9, 1.82], [2.1, 0.98]], "other_bands'_tops_eV": ["3.34", "3.60", "2.48 (to no well)", "3.06 (unfinished)"], "moved_with_spin": false, "rise_in_the_cell's_pressure_from_start_to_top_GPa": 0.93}}, {"cell": 3, "took_the_site_of_a_host_atom": "Ta", "solution_energy_eV": {"r²SCAN": 2.17, "PBEsol": 2.23, "RPBE": 2.08}, "barrier_eV": {"r²SCAN": 1.42, "PBEsol": 1.31, "RPBE": 1.19}, "top_over_the_element_eV": {"r²SCAN": 3.59, "PBEsol": 3.54, "RPBE": 3.27}, "end_over_start_eV": {"r²SCAN": -0.41, "PBEsol": -0.45, "RPBE": -0.4}, "log10_of_the_hop's_rate_per_s": {"100 °C": {"r²SCAN": -6.4, "PBEsol": -4.8, "RPBE": -3.1, "spread": 3.3}, "400 °C": {"r²SCAN": 2.5, "PBEsol": 3.3, "RPBE": 4.3, "spread": 1.8}}, "in_r²SCAN": {"start's_distance_from_the_void_Å": 2.0, "at_the_start": {"neighbours": {"Ni": {"count": 7, "shortest_Å": 2.42, "mean_Å": 2.53}, "Ta": {"count": 5, "shortest_Å": 2.87, "mean_Å": 3.03}}, "charge_e": 0.14, "volume_Å³": 16.3, "moment_μB": 0.0, "atoms_near": "Ni 1.40 1.48 1.31; Ni -1.92 -1.12 0.98; Ni 1.54 1.73 -1.09; Ni -0.78 -1.84 -1.59; Ni -0.48 0.38 -2.49; Ni -2.38 0.93 -0.40; Ni -1.23 1.36 1.86; Ta 1.89 -0.95 -1.93; Ta 2.37 -1.43 1.03; Ta 0.31 -0.69 2.93; Ta 0.36 -3.01 0.24; Ni 3.17 0.42 -0.10; Ta -0.64 2.73 -1.67"}, "host_atoms_displaced_over_1_Å_at_the_start": {"Ni": 4, "Ta": 1}, "rise_in_the_cell's_pressure_on_insertion_GPa": 3.8, "estimated_change_at_a_relaxed_volume_eV": {"solution_energy": -0.29, "barrier": -0.1}, "at_the_top": {"neighbours": {"Ni": {"count": 7, "shortest_Å": 2.4, "mean_Å": 2.63}, "Ta": {"count": 4, "shortest_Å": 2.95, "mean_Å": 3.09}}, "charge_e": 0.29, "volume_Å³": 17.5, "moment_μB": 0.0, "atoms_near": "Ni 2.30 0.54 0.39; Ni -1.51 -1.92 -0.20; Ni -2.04 1.21 -0.71; Ni 0.13 -1.70 -1.97; Ni 0.82 1.39 2.14; Ni 0.77 0.58 -2.67; Ni -0.90 -0.28 2.77; Ta -0.89 2.73 0.67; Ta 1.46 -1.17 2.42; Ta -1.90 -0.55 -2.48; Ta 1.34 -2.87 -0.26; Ta 2.75 -0.84 -2.09; Ta -3.02 0.72 1.83"}, "moving_most_across_the_top": "the guest", "at_the_end": {"neighbours": {"Ni": {"count": 7, "shortest_Å": 2.53, "mean_Å": 2.59}, "Ta": {"count": 6, "shortest_Å": 2.9, "mean_Å": 3.05}}, "charge_e": 0.17, "volume_Å³": 16.6, "moment_μB": 0.0}, "jump_Å": 2.42, "neighbours_left_behind": 6, "other_atoms_that_moved_over_1_Å": ["Ni 2.5", "Ni 2.2", "Ta 2.2", "Ni 1.9", "Ta 1.8", "Ta 1.6", "Ta 1.6", "Ni 1.5", "Ni 1.5", "Ni 1.4", "Ta 1.4", "Ni 1.3", "Ni 1.2", "Ni 1.2", "Ta 1.2", "Ni 1.2", "Ni 1.1", "Ta 1.0"], "band": [[0.0, 0.0], [0.1, 0.11], [0.2, 0.84], [0.6, 0.64], [0.7, 0.83], [1.0, 1.16], [1.3], [1.7, 1.53], [2.0, 0.96], [2.3, 0.49], [2.4, -0.22]], "other_bands'_tops_eV": ["1.64", "2.05 (unfinished)", "2.19 (unfinished)", "2.33 (unfinished)", "2.36 (unfinished)"], "moved_with_spin": false, "rise_in_the_cell's_pressure_from_start_to_top_GPa": 0.64}}], "run_times": ["a search for paths on the learned potential PET-MAD-S 1.6 (101 atoms): 3,257 s on 16 vCPUs (Intel Xeon).", "r²SCAN relaxations and elastic bands in our DFT code, for a guest in a void, 12 runs (101 atoms): 48 to 152 s each on one H100.", "searches for saddles and their ends with a learned potential, and not DFT, 6 runs (101 atoms): 26 to 148 s each on one shared H100.", "searches for lower electronic states, and single points in r²SCAN, PBEsol and RPBE, in our DFT code, 7 runs (100 to 101 atoms): 60 to 188 s each on one H100.", "r²SCAN relaxation of an element's crystal in our DFT code (2 atoms): 33 s on 8 vCPUs (AMD EPYC).", "PBEsol relaxation of an element's crystal in our DFT code (2 atoms): 26 s on 8 vCPUs (AMD EPYC).", "RPBE relaxation of an element's crystal in our DFT code (2 atoms): 28 s on 8 vCPUs (AMD EPYC).", "searches for lower electronic states, and single points in r²SCAN, PBEsol and RPBE, in our DFT code, 2 runs (100 atoms): 58 to 72 s each on one H200."]}